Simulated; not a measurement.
{"formula": "Li3Cr3TiO8", "space_group": "R-3m", "property": "effective masses", "method": {"name": "r²SCAN+U without spin–orbit coupling or phonons, as the bare bands' conductivity masses, averaged over each edge's carriers at 300 K", "program": "The DFT code and BoltzTraP2 26.3.1"}, "notes": ["A carrier's mass is the harmonic mean over directions.", "The distance to the next band is the least at one k-point, among the states within 0.1 eV of the edge.", "The masses are averaged over magnetic domains.", "The moments are held in their order, which a real crystal may have lost at 300 K. Another order, even of nearly the same energy, can halve or double a heavy mass.", "These masses can depend strongly on the U, and with the same U two codes differed by a quarter in one of our tests. Real carriers in such a crystal may hop as small polarons, which are left out.", "The remaining notes are on the crystal's structure and ground state.", "In our tests on oxides, the gap in r²SCAN with a U missed measured ones by 0.5 eV on average, and was about as often too wide as too narrow.", "r²SCAN+U can choose the wrong magnetic order, or give one to a crystal that really has none."], "caution": "Some of these results are doubtful; see the notes after them.", "structure": {"cell": {"a": 5.832, "c": 14.541}, "sites": [["Li", "9d", 0.5, 0, 0.5], ["Cr", "9e", 0.5, 0, 0], ["Ti", "3a", 0, 0, 0], ["O", "6c", 0, 0, 0.2588], ["O", "18h", 0.1623, 0.8377, 0.0725]], "relaxed_in": "r²SCAN+U (U = 1 eV on Cr and 1.4 eV on Ti)", "starting_structure": "a calculated one from the Materials Project"}, "values": {"electron_mass_mₑ": 3.7, "electron_masses_by_direction_mₑ": {"in the ab plane": 2.8, "along c": 9.8}, "electron_density_of_states_mass_mₑ": 6.2, "effective_density_of_conduction_states_at_300_K_per_cm3": 3.9e+20, "distance_to_the_next_conduction_band_of_its_spin_eV": 0.0, "hole_mass_mₑ": 3.5, "hole_masses_by_direction_mₑ": {"in the ab plane": 3.2, "along c": 4.5}, "hole_density_of_states_mass_mₑ": 4.5, "effective_density_of_valence_states_at_300_K_per_cm3": 2.4e+20, "distance_to_the_next_valence_band_of_its_spin_eV": 0.18}, "ground_state": {"method": "r²SCAN+U", "program": "dft", "energy_above_hull_meV_per_atom": 45, "magnetic_order": "antiferromagnetic"}, "notes_on_the_results": {"notes": ["The magnetic cell is twice as large as the crystal's primitive cell. That folds the bands, so the next band can be the same one, brought from another wavevector.", "The remaining notes are on the crystal's structure and ground state.", "In its magnetic order, a distortion shifts atoms by up to 0.02 Å, which is averaged out in the structure that is given."], "on_the_method": {"known_error": "We have no test on magnets or on bands as narrow as its electrons' and holes', whose masses depend strongly on the functional and the U, and whose real carriers often hop as small polarons."}}, "run_times": {"this_property": ["r²SCAN+U single point with band energies, 5 runs (30 atoms, 150 k-points, spin-polarised): from 66 s (bands at 63 k-points) to 7.4 min (bands at 320 k-points) on 16 vCPUs (Intel Xeon), summing to 19 min.", "BoltzTraP2, band interpolation and Boltzmann transport (30 atoms, 22 bands, 587 irreducible k-points): 9 s on 4 vCPUs (Intel Xeon).", "Together these used 5.1 vCPU-hours."]}}